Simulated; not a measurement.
{"material": "amorphous Hf₂Si₂O₅N₂", "defect": "holes trapped by the film itself, singly and as a closed-shell pair", "method": "These results are calculated by density functional theory, in the hybrid HSE06 unless a key names another functional. The film is modelled by 6 periodic cells, with no surface, which were chosen from 12 for a low energy, a wide gap and few dangling bonds. First the learned potential PET-MAD-S 1.6 quenched them from the melt at about 70 K/ps, with springs to keep hot anions from pairing. r²SCAN then aged each by keeping whichever of over 100 local disturbances lowered it, and r²SCAN+rVV10 relaxed it to zero stress. Plain r²SCAN then relaxed its atoms once more. Each site is one cell, with the deepest trap that was found in it at each charge. A pair can lie elsewhere than a single carrier, or switch several bonds, so U needn't be one trap's. Our plane-wave PAW DFT code relaxed each charge at fixed volume and spin, first in r²SCAN (500 eV) from distorted starts and from the neighbouring charges' structures, and then in HSE06 (450 eV) from the best of those, at Γ. Spin–orbit coupling and zero-point motion are left out. Charged cells have Kumagai and Oba's correction, and vertical levels that of Gake et al., both in our own code, with the film's dielectric constants from perturbation theory in r²SCAN, at Γ in one to three of its cells.", "known_error": "In our tests, mostly on vacancies, H and main-group guests in oxides and nitrides, a site's thermodynamic level in HSE06 moved by 0.05 eV in VASP at the same structures (root mean square), by 0.2 in a cell four times as large, and by 0.2 with 60% more starts, which moved a mean of six sites by 0.1. Most hardly moved, and a few by 1 eV or more. Those starts moved HSE06's vertical levels by 0.4 eV, and formation energies in both HSE06 and r²SCAN by 0.2, apart from two sites in Si₃N₄. Where we compared them, HSE06's gaps of such cells lay from about 1.5 eV under measured ones (SiO₂ and AlN) to about 1 over (Nb₂O₅), so whether a level near an edge is in a real film's gap isn't settled.", "check_against_measurements": "We found no measured level of an identified defect in an amorphous nitride. In HSE06, eleven vertical levels in amorphous oxides were 0.9 eV from measured absorption, photoemission and detrapping energies (root mean square), which misses our bar of 0.6, though an absorption also has the attraction that these leave out. The error in a change was 1.2 eV, against 2.1 for predicting none. HSE06's thermodynamic levels in two silicate glasses failed against redox potentials in melts: under 80% of pairs were in order, and changes were worse than predicting none. A melt compensates each charge and these cells don't, and the errors follow the defect's charge, by about 1 eV for each unit.", "definitions": "A level is the Fermi level at which two relaxed charges are equal in energy, whatever barrier lies between them. A vertical level keeps the atoms of its first charge, and has no attraction between electron and hole. Each method's edges are its own highest filled and lowest empty levels of the same cell with nothing added. They can be tail states, and they and the film's own traps can lie on the miscoordinated atoms that a fast quench leaves. U is the level at which a charge gains an electron less that at which it loses one. A carrier counts as spread if under about half of it lies in a sphere of 15 atoms' volume. So small a cell can't hold a shallow, hydrogen-like state. A state with no unpaired electron is spin-restricted. Each method has its own state of each charge, which is the lowest that it found, except that one with a spread carrier has to be 0.7 eV lower to count. Charges that weren't tried can be lower, as the film itself can trap further carriers. A bond is any contact within 0.45 Å of the covalent radii's sum that no third atom bridges at over 80°. An atom's spin or share is that in its Voronoi cell.", "charges_tried": ["+2", "+1", "0"], "site": "4 of 6", "the_host_cells_atoms_by_number_of_bonds_in_r2scan": {"Hf": {"5": 7, "6": 10, "7": 2, "9": 1}, "N": {"3": 12, "4": 8}, "O": {"2": 21, "3": 29}, "Si": {"4": 19, "5": 1}}, "structure_before_relaxing_made_from_the_r2scan_host": {"lattice_angstrom": [[10.876, -0.064, -0.208], [-0.064, 11.077, -0.252], [-0.207, -0.256, 11.695]], "positions_angstrom": {"Hf1": [4.78, 10.76, 4.33], "Hf2": [4.6, 4.97, 7.13], "Hf3": [8.33, 6.34, 6.22], "Hf4": [5.16, 3.08, 9.85], "Hf5": [0.09, 10.51, 6.63], "Hf6": [8.18, 7.62, 2.85], "Hf7": [7.34, 10.61, 2.22], "Hf8": [6.65, -0.38, 10.93], "Hf9": [1.3, 1.28, 0.93], "Hf10": [2.22, 3.99, 10.44], "Hf11": [4.92, 8.63, 1.07], "Hf12": [3.78, 6.69, 9.64], "Hf13": [10.32, 2.46, 8.62], "Hf14": [0.69, 7.73, 10.58], "Hf15": [10.52, 0.1, 3.29], "Hf16": [7.01, 2.77, 0.82], "Hf17": [1.5, 6.82, 6.31], "Hf18": [8.03, 11.08, 7.68], "Hf19": [4.77, 5.28, 1.6], "Hf20": [4.99, 7.99, 6.64], "N21": [1.23, 8.74, 6.93], "N22": [5.94, 4.15, 11.49], "N23": [5.22, 6.91, -0.14], "N24": [10.38, 5.94, 6.03], "N25": [1.42, 2.44, 9.31], "N26": [2.34, 0.2, 10.92], "N27": [2.92, 3.88, 3.04], "N28": [2.6, 6.42, 4.58], "N29": [2.5, 8.68, 9.62], "N30": [9.64, 3.83, 10.02], "N31": [3.97, 4.68, 9.17], "N32": [8.99, 10.16, 6.06], "N33": [3.35, 6.75, 7.4], "N34": [7.63, 6.15, 10.36], "N35": [4.21, 8.77, 4.86], "N36": [0.73, 7.76, 0.91], "N37": [2.93, 9.2, 0.6], "N38": [7.1, 5.98, 1.68], "N39": [9.95, 5.52, 0.33], "N40": [0.99, 3.45, 0.55], "O41": [4.41, 1.54, 3.95], "O42": [8.0, 5.79, 4.16], "O43": [3.06, 1.56, 1.74], "O44": [8.05, 7.36, 7.91], "O45": [10.43, 0.84, 11.08], "O46": [8.97, 2.98, 0.71], "O47": [1.92, 6.05, 10.22], "O48": [5.91, 6.26, 6.28], "O49": [10.16, 6.56, 9.58], "O50": [6.83, 10.48, 4.31], "O51": [2.95, 5.06, 0.72], "O52": [0.26, 1.72, 2.59], "O53": [1.83, -0.13, 8.32], "O54": [3.73, 4.13, 5.65], "O55": [3.91, 1.2, 8.81], "O56": [4.19, 7.27, 2.45], "O57": [6.6, 0.81, 1.16], "O58": [8.64, 1.17, 3.49], "O59": [5.48, 5.11, 3.51], "O60": [5.2, 10.19, 2.43], "O61": [0.64, 0.15, 5.17], "O62": [4.99, 0.52, 6.43], "O63": [2.11, 8.69, 3.16], "O64": [3.95, 9.69, 7.68], "O65": [9.67, 3.47, 4.57], "O66": [7.55, 3.47, 2.97], "O67": [4.72, 9.78, 11.01], "O68": [9.97, 7.06, 2.67], "O69": [0.77, 10.41, 1.72], "O70": [10.16, 0.51, 8.09], "O71": [6.14, -0.03, 8.81], "O72": [5.58, 7.3, 8.75], "O73": [7.81, 8.03, 4.84], "O74": [7.32, 2.53, 5.41], "O75": [7.0, 8.71, 1.55], "O76": [5.14, 3.16, 1.84], "O77": [10.6, 3.35, 6.96], "O78": [6.58, 9.43, 6.66], "O79": [10.43, 9.32, 10.37], "O80": [1.26, 4.31, 5.27], "O81": [3.6, 2.69, 10.92], "O82": [8.03, 4.54, 6.93], "O83": [9.02, 9.62, 2.91], "O84": [6.49, 1.7, 10.66], "O85": [7.12, 8.82, 10.09], "O86": [5.87, 3.34, 7.69], "O87": [8.47, -0.17, 9.84], "O88": [0.91, 5.44, 2.44], "O89": [8.6, 10.68, 0.28], "O90": [8.11, 2.01, 7.83], "Si91": [10.18, 3.81, 0.02], "Si92": [-0.07, 6.49, 1.67], "Si93": [9.51, 10.56, 10.77], "Si94": [2.67, 4.69, 4.55], "Si95": [1.86, 4.35, 1.74], "Si96": [8.36, 2.63, 4.15], "Si97": [4.78, 0.11, 7.95], "Si98": [7.03, 5.05, 3.13], "Si99": [7.62, 9.53, 5.4], "Si100": [3.04, 9.82, 10.88], "Si101": [2.33, 9.36, 8.07], "Si102": [9.25, 5.5, 10.38], "Si103": [1.62, 9.0, 1.64], "Si104": [3.32, 7.76, 3.81], "Si105": [7.16, 7.45, 9.27], "Si106": [10.62, 4.28, 5.64], "Si107": [7.31, 3.11, 6.94], "Si108": [6.72, 6.01, -0.08], "Si109": [2.34, 1.04, 9.47], "Si110": [3.94, 2.45, 2.72]}}, "gap_in_hse06_ev": 4.31, "gap_in_r2scan_ev": 3.32, "levels": [{"charges": "+2/+1", "above_valence_edge_in_hse06_ev": -0.37, "below_conduction_edge_in_hse06_ev": 4.68, "above_valence_edge_in_r2scan_ev": -1.16, "notes_on_hse06": ["Here it lies below the valence edge, so charge +2 is at best metastable."]}, {"charges": "+1/0", "above_valence_edge_in_hse06_ev": 0.88, "below_conduction_edge_in_hse06_ev": 3.43, "above_valence_edge_in_r2scan_ev": 0.27}, {"charges": "+2/0", "above_valence_edge_in_hse06_ev": 0.25, "below_conduction_edge_in_hse06_ev": 4.06, "above_valence_edge_in_r2scan_ev": -0.45}], "vertical_levels": [{"from_charge": "+1", "to_charge": "0", "above_valence_edge_in_hse06_ev": 2.26, "below_conduction_edge_in_hse06_ev": 2.05}], "u_by_charge_in_hse06_ev": {"+1": 1.25}, "states_in_hse06": [{"charge": "+2", "unpaired_electrons": 0, "carriers": "bound", "correction_included_in_hse06_ev": 0.53, "new_bonds_between_anions": ["N26–O81 at 1.49 Å"], "trapped_pairs": [{"what": "two holes, in a new bond", "mainly_on": [{"atom": "N26", "bonds": "O at 1.49, Si at 1.73, Si at 1.80 Å"}, {"atom": "O81", "bonds": "N at 1.49, Hf at 2.14, Hf at 2.78 Å"}]}], "other_minima": [{"uncorrected_energy_over_this_in_hse06_ev": 0.16, "unpaired_electrons": 0}], "unpaired_electrons_tried_in_either_method": [0], "starts": {"HSE06": 3, "r²SCAN": 15}, "largest_force_ev_per_angstrom": 0.026, "relaxed_positions_of_atoms_that_moved_over_0.15_angstrom": {"Hf4": [5.13, 2.89, 9.83], "Hf9": [1.16, 1.4, 1.19], "Hf10": [2.07, 4.1, 10.4], "N21": [1.23, 8.71, 7.08], "N26": [2.86, 0.58, 10.75], "N29": [2.56, 8.85, 9.73], "N30": [9.76, 3.92, 10.0], "N31": [3.87, 4.54, 9.34], "N36": [0.79, 7.92, 0.83], "N37": [3.0, 9.5, 0.68], "O45": [10.59, 0.78, 11.14], "O51": [3.08, 4.86, 0.57], "O52": [0.16, 1.77, 2.77], "O55": [3.88, 1.34, 8.45], "O62": [5.15, 0.49, 6.35], "O67": [4.86, 9.78, 11.08], "O79": [10.45, 9.39, 10.18], "O80": [1.19, 4.23, 5.06], "O81": [3.62, 1.85, 10.93], "O85": [7.2, 8.88, 9.92], "O87": [8.52, 0.0, 9.86], "O88": [1.13, 5.65, 2.29], "Si92": [0.02, 6.62, 1.6], "Si100": [3.23, 9.97, 10.93], "Si109": [2.38, 1.18, 9.2]}}, {"charge": "+1", "unpaired_electrons": 1, "carriers": "bound", "lowest_of_the_charges_tried_at_fermi_levels": "below 0.88 eV", "correction_included_in_hse06_ev": 0.14, "atoms_with_most_spin": [{"atom": "N26", "spin": 0.83, "bonds": "Si at 1.73, Si at 1.77, Hf at 2.47 Å"}], "other_minima": [{"uncorrected_energy_over_this_in_hse06_ev": 0.37, "unpaired_electrons": 1}, {"uncorrected_energy_over_this_in_hse06_ev": 0.59, "unpaired_electrons": 1}, {"uncorrected_energy_over_this_in_hse06_ev": 0.72, "unpaired_electrons": 1}], "unpaired_electrons_tried_in_either_method": [1], "starts": {"HSE06": 6, "r²SCAN": 9}, "largest_force_ev_per_angstrom": 0.008, "relaxed_positions_of_atoms_that_moved_over_0.15_angstrom": {"Hf9": [1.2, 1.34, 1.08], "O51": [3.02, 4.94, 0.62], "O53": [1.86, -0.05, 8.48], "O55": [3.98, 1.26, 8.68], "O80": [1.2, 4.22, 5.09], "O81": [3.45, 2.44, 10.65], "O88": [1.03, 5.55, 2.34], "Si109": [2.51, 1.28, 9.54]}}, {"charge": "0", "unpaired_electrons": 0, "lowest_of_the_charges_tried_at_fermi_levels": "above 0.88 eV", "unpaired_electrons_tried_in_either_method": [0], "starts": {"HSE06": 2, "r²SCAN": 3}, "largest_force_ev_per_angstrom": 0.028}]}